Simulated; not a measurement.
{"material": "amorphous SiO₂/largely crystalline HfO₂ with an oxide layer of 75% Pm and 25% Pb", "family": "dipole layers between amorphous silica and largely crystalline hafnia", "design": {"dopant": "Pm", "codopant": "Pb", "share": 25}, "added_cations_1e14_per_cm2": {"Pb": 1.81, "Pm": 5.44}, "method": "Learned potentials made this structure. NEP89 quenched the two films, and PET-MAD relaxed them, and then, with every mass set to 25 u, melted the middle of the stack at 5000 K, held it at 3200 K for 4.5 ps, cooled it to 1400 K in 9 ps and then to 100 K, and relaxed it. r²SCAN in our DFT code at 500 eV (PAW, Γ point, dipole correction) then relaxed it for up to 12 steps, towards 0.12 eV/Å. Atoms tagged 0 stayed where the potentials put them, and those tagged 2 moved as one body. The undoped stacks' and crystalline oxides' values were calculated beforehand in our DFT code, with the same PAW files. A threshold shift is the vacuum step of a blank, which is the same stack with a layer of HfO₂, less this stack's. The learned potential is poor for open 4f shells, so it melted La in place of Pm, and only the DFT relaxation tells the two apart. There Pm is trivalent, with its 4f electrons held in the core, so their levels are left out of the gap.", "check_against_measurements": "This method missed its check: for six elements, differences between mean shifts were 0.32 V off, where 0.25 was allowed and predicting no change gives 0.44. That supports a large change's direction, and not its size. The other quantities are unchecked. No measured shift was compared for Pb. No measured shift was compared for Pm.", "limits": "There is no silicon channel, gate metal or fixed charge, and the layer was put at the interface by hand. The potentials have no explicit long-range electrostatics. PET-MAD's energies favour large dipoles more than r²SCAN's do, so it probably exaggerates differences between layers. The slab's free faces can set its gap. The melt's height is fixed by an assumed volume for each oxide, which the added thickness mostly repeats.", "note": "This is one small glass. Its step scatters from glass to glass by 0.6 to 1.2 V, depending on the layer, so only the mean of many is a prediction. A state's shares are as our DFT code divides it among the atoms, and another division would give other shares.", "caution": "Some of these results are doubtful; see the notes after them.", "zero_of_the_shifts": "The blank only adds HfO₂ to HfO₂, which should shift nothing, yet its vacuum step lies 0.26 ± 0.05 V from that of the stack with no layer, for an unknown cause. So the zero of these shifts is unsure by about that much, and those from the blank were mostly more negative than the measured ones.", "threshold_shift_of_all_cells_V": {"mean": -0.621, "standard_error": 0.069, "cells": 128, "mean_from_the_stack_with_no_layer": -0.356}, "r2SCAN": {"vacuum_step_hafnia_less_silica_eV": -2.131, "slab_gap_eV": 3.347, "highest_filled_state_shares": {"O": 0.94, "Si": 0.03, "Hf": 0.0, "Pb": 0.0, "Pm": 0.03}, "lowest_empty_state_shares": {"O": 0.39, "Si": 0.0, "Hf": 0.56, "Pb": 0.05, "Pm": 0.0}, "threshold_shift_V": 1.163, "largest_force_left_eV_per_angstrom": 0.089, "dopants": {"Pb": {"effective_coordination_number": 2.66, "oxygen_bond_angstrom": 2.311, "share_of_its_oxygens_on_Si": 1.0, "share_of_its_oxygens_on_Hf": 0.33}, "Pm": {"effective_coordination_number": 5.09, "oxygen_bond_angstrom": 2.355, "share_of_its_oxygens_on_Si": 0.77, "share_of_its_oxygens_on_Hf": 0.23}}, "Si_O_Si_bridges": 37, "oxygens_on_one_Si": 21, "O_O_bonds": 0}, "structure_from_the_learned_potentials": {"cell_angstrom": [10.5, 10.5, 30.0], "elements": "O O O Si O O Si O O Si Si Si O O Si Si O Si O Si O Si Si Si O O Si O Si O O O Si Si O O Si O O Si O O Si O O O O O O O O O O Si O Si Si O O Si O O O O O O O O Si O O O O Hf Hf O O O O O O O O Hf Hf O O Hf O O O Hf O O O O Hf Hf O O O O Hf O Hf O O O Hf O Hf Hf O O O O O Hf Hf Hf O O O Hf Hf O O Hf O Hf O O O Hf O Hf O O O O Hf O Hf O Pb Pb O Pm Pm Pm O O O O O O O O Pm O O Pm Pm", "tags": "0110111100111100010000100000110111010111101111010000110011100111100010102121122122212112121111111122221112222122121112211221221112222211211222111111111111111111111", "positions_angstrom": [[9.99, 1.163, 5.58], [5.121, 8.345, 11.17], [2.403, 6.575, 13.645], [6.334, 0.602, 7.369], [10.326, 8.193, 9.523], [8.302, 9.297, 15.051], [5.748, 3.225, 13.6], [9.319, 6.995, 11.537], [8.33, 4.993, 8.072], [7.31, 4.896, 9.336], [10.491, 1.562, 9.438], [5.957, 7.833, 9.935], [1.279, 7.93, 11.676], [1.089, 0.442, 9.787], [10.016, 8.405, 7.96], [2.273, 7.023, 7.19], [2.165, 5.665, 6.292], [6.966, 8.541, 14.552], [5.89, 4.426, 8.656], [10.462, 2.546, 6.369], [2.137, 4.033, 8.361], [7.879, 7.685, 6.146], [3.214, 3.495, 11.862], [8.198, 4.75, 6.455], [9.816, 9.944, 7.459], [5.176, 10.099, 6.818], [4.969, 8.501, 7.039], [7.59, 0.715, 6.351], [5.316, 7.964, 16.802], [6.76, 6.445, 9.808], [8.616, 7.689, 7.584], [3.08, 1.888, 11.77], [6.636, 3.799, 16.332], [8.383, 8.304, 11.9], [2.608, 6.528, 8.715], [4.603, 3.868, 12.642], [9.007, 10.452, 6.134], [6.335, 2.272, 16.981], [1.859, 4.097, 12.602], [7.689, 0.045, 10.19], [2.743, 9.395, 13.113], [3.49, 7.952, 6.595], [1.666, 5.117, 13.853], [7.393, 7.81, 13.102], [7.917, 4.117, 10.534], [6.843, 0.606, 11.428], [8.546, 9.016, 5.383], [8.182, 3.914, 15.987], [6.987, 0.029, 8.734], [0.841, 7.789, 7.239], [8.214, 6.169, 5.612], [1.482, 3.083, 6.008], [2.284, 4.314, 15.105], [1.819, 8.071, 13.248], [6.249, 7.796, 6.302], [5.566, 3.624, 7.257], [2.183, 5.167, 9.519], [5.82, 9.652, 14.241], [9.058, 0.811, 9.9], [2.477, 4.132, 6.776], [10.492, 2.224, 7.951], [5.425, 1.637, 13.881], [7.56, 8.791, 10.43], [0.777, 5.694, 10.274], [9.156, 9.669, 12.207], [5.664, 2.043, 7.57], [4.088, 3.887, 6.629], [4.992, 8.235, 8.628], [0.238, 7.184, 10.709], [6.736, 4.058, 6.208], [0.156, 2.659, 10.621], [9.41, 3.754, 6.025], [3.595, 0.387, 22.604], [9.118, 0.36, 20.504], [2.182, 5.643, 23.088], [1.253, 2.134, 17.115], [2.441, 9.112, 20.986], [8.803, 2.145, 24.568], [8.805, 9.141, 24.569], [2.415, 5.692, 20.963], [1.067, 0.394, 22.803], [6.318, 3.895, 22.804], [0.746, 9.144, 24.615], [6.543, 5.597, 19.203], [10.099, 0.393, 24.195], [1.038, 5.74, 17.068], [4.981, 5.794, 20.484], [2.184, 9.143, 23.089], [2.84, 4.461, 18.727], [8.804, 5.645, 24.57], [4.949, 8.988, 20.493], [9.226, 3.857, 20.484], [7.736, 2.092, 20.905], [0.192, 3.833, 18.927], [7.906, 3.924, 18.952], [0.002, 0.233, 18.905], [3.742, 7.361, 20.473], [6.744, 2.127, 19.041], [8.847, 7.388, 22.611], [3.553, 9.141, 24.562], [8.847, 0.389, 22.612], [0.745, 2.144, 24.616], [1.118, 9.08, 19.378], [7.69, 9.177, 20.948], [1.114, 5.735, 19.066], [6.319, 0.396, 22.803], [3.594, 3.891, 22.605], [1.066, 3.893, 22.8], [4.847, 7.393, 24.19], [10.208, 5.662, 20.62], [7.435, 9.145, 23.096], [2.182, 2.145, 23.088], [7.817, 0.302, 18.913], [5.993, 2.144, 24.617], [5.348, 0.701, 19.417], [9.947, 1.902, 13.307], [10.285, 2.065, 20.651], [4.846, 0.393, 24.189], [10.099, 3.893, 24.194], [1.184, 1.9, 19.007], [2.746, 2.174, 20.696], [1.068, 7.393, 22.802], [6.32, 7.395, 22.805], [3.719, 4.06, 20.457], [4.847, 3.893, 24.189], [5.994, 5.643, 24.617], [0.061, 5.276, 14.076], [6.5, 9.217, 19.207], [7.646, 7.403, 19.052], [7.434, 2.145, 23.095], [3.552, 2.142, 24.559], [3.554, 5.645, 24.56], [0.747, 5.642, 24.615], [10.099, 7.393, 24.194], [5.418, 3.447, 19.717], [9.067, 7.379, 20.503], [3.596, 7.389, 22.604], [5.769, 9.485, 17.238], [10.243, 9.113, 20.858], [8.844, 3.892, 22.612], [7.434, 5.644, 23.097], [5.993, 9.146, 24.616], [3.752, 0.262, 20.478], [0.611, 8.456, 14.231], [9.828, 7.384, 15.56], [4.73, 0.696, 15.932], [5.579, 3.977, 15.068], [4.642, 10.378, 12.192], [0.019, 3.765, 16.24], [0.9, 0.554, 12.013], [10.408, 7.516, 18.882], [5.978, 4.902, 17.35], [2.518, 0.173, 18.941], [7.71, 5.614, 20.952], [3.89, 7.674, 16.179], [7.296, 3.22, 13.164], [5.325, 7.282, 18.333], [3.212, 4.516, 10.569], [3.494, 5.467, 16.609], [6.459, 7.468, 15.694], [2.461, 7.454, 18.957], [9.467, 3.943, 12.131], [8.0, 0.891, 13.662]]}, "structure_after_r2SCAN": {"cell_angstrom": [10.5, 10.5, 30.0], "elements": "O O O Si O O Si O O Si Si Si O O Si Si O Si O Si O Si Si Si O O Si O Si O O O Si Si O O Si O O Si O O Si O O O O O O O O O O Si O Si Si O O Si O O O O O O O O Si O O O O Hf Hf O O O O O O O O Hf Hf O O Hf O O O Hf O O O O Hf Hf O O O O Hf O Hf O O O Hf O Hf Hf O O O O O Hf Hf Hf O O O Hf Hf O O Hf O Hf O O O Hf O Hf O O O O Hf O Hf O Pb Pb O Pm Pm Pm O O O O O O O O Pm O O Pm Pm", "tags": "0110111100111100010000100000110111010111101111010000110011100111100010102121122122212112121111111122221112222122121112211221221112222211211222111111111111111111111", "positions_angstrom": [[9.99, 1.163, 5.58], [5.209, 8.46, 11.159], [2.533, 6.671, 13.549], [6.334, 0.602, 7.369], [10.334, 8.157, 9.512], [8.339, 9.556, 14.964], [6.001, 3.321, 13.472], [9.4, 7.024, 11.576], [8.33, 4.993, 8.072], [7.31, 4.896, 9.336], [10.521, 1.565, 9.433], [5.977, 7.86, 9.923], [1.368, 7.943, 11.604], [1.087, 0.42, 9.784], [10.016, 8.405, 7.96], [2.273, 7.023, 7.19], [2.165, 5.665, 6.292], [7.034, 8.722, 14.492], [5.89, 4.426, 8.656], [10.462, 2.546, 6.369], [2.137, 4.033, 8.361], [7.879, 7.685, 6.146], [3.428, 3.511, 11.776], [8.198, 4.75, 6.455], [9.816, 9.944, 7.459], [5.176, 10.099, 6.818], [4.969, 8.501, 7.039], [7.59, 0.715, 6.351], [5.392, 8.179, 16.727], [6.76, 6.462, 9.812], [8.616, 7.689, 7.584], [3.27, 1.893, 11.726], [6.825, 4.124, 16.174], [8.495, 8.372, 11.866], [2.608, 6.528, 8.715], [4.87, 3.886, 12.451], [9.007, 10.452, 6.134], [6.548, 2.602, 16.843], [2.118, 4.094, 12.582], [7.738, 0.052, 10.155], [2.803, 9.522, 12.952], [3.49, 7.952, 6.595], [1.836, 5.189, 13.742], [7.503, 7.94, 13.097], [7.978, 4.163, 10.534], [6.905, 0.611, 11.41], [8.546, 9.016, 5.383], [8.378, 4.34, 15.916], [6.987, 0.029, 8.734], [0.841, 7.789, 7.239], [8.214, 6.169, 5.612], [1.482, 3.083, 6.008], [2.428, 4.483, 15.067], [1.927, 8.166, 13.138], [6.249, 7.796, 6.302], [5.566, 3.624, 7.257], [2.221, 5.161, 9.513], [5.829, 9.75, 14.162], [9.055, 0.894, 9.858], [2.477, 4.132, 6.776], [10.492, 2.224, 7.951], [5.655, 1.745, 13.806], [7.659, 8.816, 10.412], [0.829, 5.667, 10.322], [9.287, 9.736, 12.145], [5.664, 2.043, 7.57], [4.088, 3.887, 6.629], [4.992, 8.235, 8.628], [0.29, 7.182, 10.701], [6.736, 4.058, 6.208], [0.275, 2.672, 10.598], [9.41, 3.754, 6.025], [3.771, 0.701, 22.427], [9.273, 0.673, 20.327], [2.359, 5.958, 22.912], [1.272, 2.398, 16.926], [2.59, 9.423, 20.807], [8.98, 2.46, 24.392], [8.982, 9.455, 24.393], [2.566, 6.0, 20.782], [1.244, 0.709, 22.627], [6.495, 4.21, 22.627], [0.922, 9.459, 24.439], [6.636, 5.862, 19.056], [10.276, 0.708, 24.019], [1.195, 6.052, 16.897], [5.133, 6.087, 20.409], [2.36, 9.458, 22.912], [3.023, 4.797, 18.543], [8.981, 5.96, 24.394], [5.088, 9.32, 20.322], [9.383, 4.178, 20.301], [7.898, 2.412, 20.74], [0.348, 4.156, 18.748], [8.059, 4.239, 18.788], [0.123, 0.525, 18.729], [3.916, 7.671, 20.264], [6.899, 2.451, 18.879], [9.023, 7.703, 22.434], [3.73, 9.456, 24.385], [9.024, 0.704, 22.436], [0.921, 2.459, 24.44], [1.251, 9.386, 19.206], [7.849, 9.496, 20.786], [1.263, 6.056, 18.893], [6.496, 0.711, 22.626], [3.77, 4.205, 22.429], [1.242, 4.208, 22.624], [5.023, 7.708, 24.014], [10.36, 5.985, 20.449], [7.611, 9.459, 22.92], [2.358, 2.459, 22.911], [7.954, 0.618, 18.748], [6.169, 2.458, 24.44], [5.488, 1.055, 19.281], [10.087, 1.955, 13.195], [10.438, 2.376, 20.463], [5.023, 0.707, 24.012], [10.276, 4.208, 24.018], [1.307, 2.188, 18.798], [2.903, 2.494, 20.531], [1.245, 7.708, 22.626], [6.496, 7.71, 22.628], [3.87, 4.376, 20.285], [5.023, 4.208, 24.013], [6.17, 5.958, 24.441], [0.217, 5.262, 13.907], [6.648, 9.549, 19.062], [7.734, 7.717, 18.892], [7.61, 2.459, 22.918], [3.728, 2.456, 24.382], [3.73, 5.96, 24.384], [0.923, 5.957, 24.438], [10.275, 7.707, 24.018], [5.586, 3.814, 19.53], [9.193, 7.684, 20.311], [3.772, 7.704, 22.427], [5.83, 9.712, 17.144], [10.392, 9.415, 20.69], [9.02, 4.207, 22.436], [7.61, 5.959, 22.92], [6.17, 9.46, 24.44], [3.882, 0.582, 20.299], [0.752, 8.558, 14.162], [9.877, 7.615, 15.452], [4.883, 0.967, 15.815], [5.808, 4.185, 14.871], [4.771, 10.433, 12.202], [0.168, 4.135, 16.121], [1.101, 0.725, 11.972], [10.524, 7.827, 18.698], [6.065, 5.205, 17.16], [2.651, 0.487, 18.763], [7.868, 5.925, 20.774], [3.992, 7.865, 16.065], [7.56, 3.263, 13.102], [5.357, 7.506, 18.268], [3.33, 4.518, 10.488], [3.61, 5.701, 16.461], [6.584, 7.68, 15.682], [2.584, 7.768, 18.796], [9.598, 3.947, 12.056], [8.165, 0.932, 13.434]]}, "notes_on_the_results": {"known_limit": "Where our DFT code holds a lanthanide's 4f shell in the core, it uses pslibrary's PAW files with an added f projector. That projector was set by agreement with VASP, so a repeat in VASP isn't wholly independent. "}, "run_times": ["melt and quench of 2 cells with the learned potential PET-MAD, 64 runs (163 atoms): 2,333 to 4,987 s each on 4 vCPUs (AMD EPYC, Intel Xeon).", "r²SCAN relaxation in our DFT code, 128 runs (163 atoms): 156 to 1,598 s each on 16 vCPUs (AMD EPYC, Intel Xeon).", "HSE06 single point in our DFT code, 4 runs (163 atoms): 1,265 to 1,348 s each on 16 vCPUs (AMD EPYC, Intel Xeon)."]}